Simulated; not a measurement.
{"material": "amorphous Si₆₈B₃₂ oxynitride with 50% N", "nominal_atomic_percent": {"B": 12.94, "N": 29.77, "O": 29.77, "Si": 27.51}, "how_its_cells_were_made": "The learned potential PET-MAD-S 1.6 cooled 6 melts of about 100 atoms (starting temperature 3900 to 4400 K) at 110 to 120 K/ps, with its pressure corrected to DFT's, to 45% of their starting temperature, and then to 300 K in a few ps. VASP, in r²SCAN+rVV10 without spin, then relaxed each glass's atoms and volume at 0 K. Springs kept the hot anions from pairing. So fast a quench leaves more disorder than a real glass has, and the composition may really crystallise or unmix.", "caution": "Some of these results are doubtful; see the notes after them.", "cell": "Number 1 of 6. One cell's values scatter about the glass's.", "atoms_in_the_cell": {"B": 13, "N": 29, "O": 30, "Si": 27}, "structure": {"method": "A learned potential's quench, last relaxed in r²SCAN+rVV10 by our DFT code.", "cubic_cell_side_angstrom": 10.902, "positions_angstrom": {"B": [[9.98, 5.24, 7.21], [4.43, 5.61, 3.54], [9.19, 2.19, 10.49], [8.53, 10.65, 7.85], [9.33, 10.21, 3.13], [1.84, 2.04, 4.65], [8.43, 3.7, 3.08], [2.66, 0.24, 9.82], [2.21, 10.35, 5.02], [3.93, 5.93, 7.77], [5.06, 5.32, 1.14], [2.73, 6.19, 5.6], [5.06, 1.82, 6.91]], "N": [[3.47, 6.35, 4.37], [1.63, 7.12, 5.53], [5.24, 6.24, 0.01], [3.67, 0.39, 10.58], [1.83, 3.06, 7.96], [9.66, 0.04, 4.43], [4.98, 4.25, 3.81], [1.14, 8.35, 8.01], [1.64, 0.04, 8.9], [3.07, 5.43, 6.79], [7.52, 4.4, 2.51], [4.75, 6.19, 2.26], [6.28, 10.84, 0.39], [9.37, 3.04, 3.82], [8.71, 1.33, 0.53], [4.42, 3.03, 6.64], [8.11, 10.24, 2.37], [5.66, 0.69, 7.01], [10.41, 1.87, 9.53], [10.78, 5.7, 1.04], [8.02, 10.23, 6.57], [0.48, 2.34, 4.87], [2.24, 0.69, 4.28], [10.63, 6.44, 7.59], [9.99, 10.65, 7.77], [6.51, 1.78, 2.54], [4.87, 6.9, 8.16], [2.64, 9.31, 4.08], [4.37, 0.01, 2.42]], "O": [[0.5, 4.91, 3.68], [1.84, 10.24, 6.31], [7.83, 0.08, 8.96], [5.98, 9.1, 9.16], [1.14, 3.64, 10.54], [4.78, 1.7, 4.48], [6.72, 4.88, 8.99], [6.51, 8.13, 1.79], [1.36, 7.28, 2.79], [10.42, 9.65, 2.48], [8.57, 6.02, 10.34], [9.15, 4.58, 8.07], [10.83, 1.24, 2.31], [1.54, 6.1, 9.74], [5.67, 8.93, 6.49], [10.46, 7.7, 10.2], [8.63, 3.43, 10.27], [10.17, 4.7, 5.96], [2.19, 5.14, 1.48], [2.65, 3.15, 4.7], [10.79, 10.51, 10.8], [4.28, 8.82, 0.75], [10.31, 8.67, 5.8], [8.05, 9.02, 10.7], [3.64, 9.34, 8.07], [6.23, 10.56, 4.49], [5.26, 3.97, 1.15], [9.01, 7.59, 1.62], [1.82, 10.51, 1.66], [4.1, 4.79, 8.74]], "Si": [[7.93, 8.79, 1.42], [5.53, 0.71, 3.47], [9.63, 10.15, 6.02], [10.83, 0.22, 9.25], [0.81, 2.86, 9.19], [4.64, 10.48, 0.76], [6.37, 10.38, 6.11], [10.28, 1.53, 3.83], [0.22, 10.74, 1.48], [0.48, 7.15, 9.01], [8.28, 4.72, 9.44], [5.14, 7.52, 1.22], [0.43, 7.66, 6.59], [10.63, 3.88, 4.67], [5.43, 5.75, 9.34], [3.18, 3.85, 7.52], [5.06, 8.6, 7.94], [9.65, 6.77, 0.39], [4.26, 3.15, 4.87], [6.09, 3.53, 2.52], [0.93, 5.77, 2.4], [7.46, 0.78, 1.41], [1.25, 5.16, 0.14], [2.79, 10.62, 2.95], [7.01, 10.05, 9.98], [2.11, 9.7, 7.81], [2.31, 7.66, 4.05]]}}, "density": {"method": "The volume that VASP's r²SCAN+rVV10 gave after the learned potential's quench.", "known_error": "It was 4% from the measured density (root mean square) in 45 oxide glasses and dense films.", "g_per_cm3": 2.29}, "thermal_conductivity": {"method": "Calculated by the harmonic theory of Allen and Feldman, in r²SCAN+rVV10 without spin, by our plane-wave PAW DFT code. That relaxed the cell's atoms again at its volume, to 0.003 eV/Å, and found its force constants by perturbation theory, at 500 eV and Γ. They were interpolated to 4×4×4 wavevectors, with the long-ranged forces of the Born charges. A mode's diffusivity sums its couplings to the others by the heat flux, and we gave that sum's delta function a Gaussian's standard deviation of 1.8 meV, which is four spacings of the lower half of the modes. The modes have Bose–Einstein statistics, and the structure is frozen at every temperature. Anharmonicity, the long free paths of sound waves, any electrons' heat and a film's interfaces are left out.", "known_error": "It usually reads low, and it failed its check on films. For about 55 bulk oxide glasses at room temperature, it gave a median 0.8 of the measured value, and 0.65 to 1.1 for eight in ten. About a quarter of those were measured as diffusivities, which we multiplied by our own heat capacities. For 19 oxide and nitride films the median was 0.8 too, but that range was 0.5 to 1.6, and it predicted the changes between one laboratory's films no better than assuming none. In–Zn and In–Ga–Zn oxides read 0.45 to 0.75, and no oxide of Hf or Zr could be checked. Other temperatures are nearly unchecked, and the cold values can be much lower still, as Si₃N₄'s was at 100 K.", "at_300_k_w_per_m_k": 0.955, "along_x_y_and_z_at_300_k_w_per_m_k": [0.904, 0.891, 1.07], "by_temperature_w_per_m_k": {"100 K": 0.403, "150 K": 0.607, "200 K": 0.757, "250 K": 0.87, "300 K": 0.955, "400 K": 1.07, "500 K": 1.15, "600 K": 1.2}}, "dielectric_response": {"method": "Perturbation theory in r²SCAN+rVV10 by our DFT code, on a shifted 2×2×2 mesh, with the ions' part from the harmonic modes at Γ. One soft mode can dominate that part in a cell.", "known_error": "These weren't themselves checked against measurements. In 356 oxide cells both constants were a median 2% above those of a method in VASP, whose static constant erred by about 25% against measured oxides. That one was 1.6 to 1.8 times too high for five of nine films with much La or Zr, and only 0.4 to 0.6 of the four highest measured constants, those of Nb₂O₅, SrTa₂O₆, LaLuO₃ and a bismuth borate.", "electronic_dielectric_constant": 2.8, "static_dielectric_constant": 5.21, "mean_born_charges_e": {"B": 1.96, "N": -2.08, "O": -1.77, "Si": 3.26}}, "notes_on_the_results": {"caution": ["In this cell, as last relaxed in r²SCAN+rVV10 by our DFT code, boron has only two neighbours within 2 Å at 3 of 13 sites. The learned potential's fast quench often leaves such atoms, which a real glass needn't have. In r²SCAN+rVV10, cells with them typically have a harmonic mode at 1,800 to 2,100 cm⁻¹, which cells without them lack."]}, "run_times": ["r²SCAN+rVV10 relaxation, perturbation theory with a field and Allen–Feldman sums in our DFT code (99 atoms): 367 s on 16 vCPUs (AMD EPYC)."]}